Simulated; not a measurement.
{"formula": "C12H12N10NiO4S2", "space_group": "P-1", "property": "relaxed structure and formation energy", "method": {"name": "r²SCAN+rVV10", "program": "dft", "known_error": "On molecular and organic crystals with hydrogen in our tests, none with a Hubbard U, it put 14 formation energies 0.1 eV per atom below their measured enthalpies, and made volumes 5% too small, on average. Its competing phases and elements may have used any of our builds. Put on one zero, their energies agreed within 0.13 meV per atom in nine of ten, but about one magnetic run in fifty ended in another state."}, "notes": ["The hull is built from a list of measured and predicted phases of these elements, in the same method. Most of those were relaxed by a learned potential and then loosely by DFT, which in a few left the potential's cell as it was.", "In our tests the cohesive energies of 22 transition metals missed by 0.4 eV per atom on average, and a compound carries its elements' errors in proportion.", "The formation energy leaves out zero-point energy, which matters with so much hydrogen, and in our tests those of compounds rich in N–H bonds lay 0.06 to 0.19 eV per atom below their measured enthalpies.", "The cohesive energy is relative to free atoms, and not to free molecules.", "An organic compound can lie far above the hull and still keep, since its bonds change only over high barriers.", "The groups are judged by their atoms' distances, and leave out bonds to metals.", "A label such as C1 counts that element's sites, in the structure's order.", "Our list of phases has no other structure of this formula, so none was compared.", "Without a U, the gap in r²SCAN+rVV10 of a compound with moments on an open d shell can be several times too narrow.", "r²SCAN+rVV10 can choose the wrong magnetic order, or give one to a crystal that really has none."], "caution": "Some of these results are doubtful; see the notes after them.", "structure": {"cell": {"a": 7.529, "b": 7.887, "c": 8.839, "alpha": 106.2, "beta": 108.46, "gamma": 104.16}, "sites": [["Ni", "1a", 0, 0, 0], ["C", "2i", 0.0242, 0.1729, 0.7381], ["C", "2i", 0.226, 0.0833, 0.3989], ["C", "2i", 0.3728, 0.0361, 0.6592], ["C", "2i", 0.4592, 0.2286, 0.1233], ["C", "2i", 0.4689, 0.6779, 0.3757], ["C", "2i", 0.4733, 0.7961, 0.2777], ["O", "2i", 0.0154, 0.7317, 0.9288], ["O", "2i", 0.3359, 0.5205, 0.3245], ["N", "2i", 0.0624, 0.8122, 0.4095], ["N", "2i", 0.0691, 0.9905, 0.2476], ["N", "2i", 0.2259, 0.9783, 0.4978], ["N", "2i", 0.2943, 0.1158, 0.0558], ["N", "2i", 0.3749, 0.2528, 0.4628], ["H", "2i", 0.1104, 0.3731, 0.1557], ["H", "2i", 0.1155, 0.7216, 0.8817], ["H", "2i", 0.16, 0.2828, 0.8412], ["H", "2i", 0.3542, 0.9408, 0.7255], ["H", "2i", 0.3654, 0.3449, 0.3989], ["H", "2i", 0.3531, 0.7448, 0.1505], ["S", "2i", 0.3134, 0.6145, 0.7726]], "relaxed_in": "r²SCAN+rVV10", "before_relaxation": {"source": "a measured one from the Crystallography Open Database", "space_group": "P-1", "cell": {"a": 7.804, "b": 7.995, "c": 8.987, "alpha": 106.33, "beta": 108.53, "gamma": 105.04}, "sites": [["Ni", "1a", 0, 0, 0], ["C", "2i", 0.0232, 0.1802, 0.7429], ["C", "2i", 0.222, 0.0759, 0.3941], ["C", "2i", 0.3635, 0.034, 0.6531], ["C", "2i", 0.4516, 0.2264, 0.1185], ["C", "2i", 0.4785, 0.6831, 0.3809], ["C", "2i", 0.4876, 0.8009, 0.2842], ["O", "2i", 0.0098, 0.7333, 0.9135], ["O", "2i", 0.347, 0.5282, 0.3296], ["N", "2i", 0.0584, 0.8065, 0.4024], ["N", "2i", 0.0707, 0.9819, 0.243], ["N", "2i", 0.22, 0.9744, 0.4916], ["N", "2i", 0.2898, 0.1216, 0.0572], ["N", "2i", 0.3696, 0.2456, 0.4586], ["H", "2i", 0.096, 0.358, 0.157], ["H", "2i", 0.101, 0.723, 0.885], ["H", "2i", 0.1381, 0.2747, 0.8315], ["H", "2i", 0.3569, 0.961, 0.7171], ["H", "2i", 0.369, 0.3115, 0.3977], ["H", "2i", 0.3876, 0.7603, 0.1763], ["S", "2i", 0.3219, 0.6221, 0.7835]]}}, "values": {"formation_energy_eV_per_atom": -0.222, "energy_above_hull_meV_per_atom": 210, "cohesive_energy_eV_per_atom": 4.88, "band_gap_eV": 2.55, "gap_is_direct": false, "least_direct_gap_eV": 2.56, "density_g_per_cm3": 1.8, "volume_Å3_per_atom": 10.85, "magnetic_order": "ferromagnetic", "kind_of_order_is_decided_in_this_method": false, "net_moment_μB_per_formula_unit": 2.0, "covalent_groups_of_non_metals_per_formula_unit": {"C5H4N4O": 2, "CNS": 2, "H2O": 2}, "dimensions_of_bonding": 0, "is_polar": false, "nearest_neighbours_Å": {"O–H": 0.98, "N–H": 1.04, "C–H": 1.08, "C–N": 1.18, "C–O": 1.24, "C–S": 1.62, "Ni–N": 2.01}, "neighbours": {"Ni": "4 N (2 at 2.01 and 2 at 2.11 Å) and 2 O at 2.08 Å [NiN₄O₂ octahedron, angles 85 to 95°]", "C1": "1 H at 1.08 Å and 2 N at 1.31 and 1.37 Å (N–C–N 116°)", "C2": "3 N (1 at 1.32, 1 at 1.34 and 1 at 1.36 Å)", "C3": "1 H at 1.08 Å, 1 C at 1.35 Å and 1 N at 1.36 Å (C–C–N 118°)", "C4": "1 N at 1.18 Å and 1 S at 1.62 Å (N–C–S 177°)", "C5": "1 O at 1.24 Å, 1 N at 1.38 Å and 1 C at 1.44 Å", "C6": "1 H at 1.08 Å and 2 C at 1.35 and 1.44 Å (C–C–C 121°)", "O1": "2 H at 0.98 Å (106° apart) and 1 Ni at 2.08 Å", "O2": "1 C at 1.24 Å", "N1": "1 C at 1.31 Å and 1 N at 1.37 Å (C–N–N 102°)", "N2": "2 C at 1.32 and 1.37 Å (103° apart) and 1 Ni at 2.11 Å", "N3": "2 C at 1.36 Å and 1 N at 1.37 Å", "N4": "1 C at 1.18 Å and 1 Ni at 2.01 Å (C–N–Ni 159°)", "N5": "1 H at 1.04 Å and 2 C at 1.34 and 1.38 Å (C–N–C 122°)", "H1": "1 O at 0.98 Å, facing 1 O at 1.71 Å (O–H···O 167°)", "H2": "1 O at 0.98 Å, facing 1 S at 2.22 Å (O–H···S 163°)", "H3, H4 and H6": "1 C at 1.08 Å", "H5": "1 N at 1.04 Å, facing 1 O at 1.72 Å (N–H···O 168°)", "S": "1 C at 1.62 Å"}, "lowest_mixture_of_other_formulas": [{"formula": "NH4CH2O2N", "space_group": "Ibam", "share_of_atoms": 0.537, "formation_energy_eV_per_atom": -0.731, "structure_is_from": "the Materials Project"}, {"formula": "C", "share_of_atoms": 0.244}, {"formula": "N2", "space_group": "P4_2/mnm", "share_of_atoms": 0.146, "formation_energy_eV_per_atom": -0.047, "structure_is_from": "the Materials Project"}, {"formula": "NiS2", "space_group": "Pa-3", "share_of_atoms": 0.073, "formation_energy_eV_per_atom": -0.46, "structure_is_from": "the Materials Project"}], "energy_above_that_mixture_meV_per_atom": 210}, "measured": ["Measured at an unlisted temperature: a = 7.804 Å, b = 7.995 Å, c = 8.987 Å, α = 106.33°, β = 108.53° and γ = 105.04° (Abul-Haj et al., Acta Crystallographica, Section C, 2000; COD 2011228). The relaxed volume is 5.6% smaller. In the measured cell, the relaxed fractional coordinates put every atom but H within 0.14 Å of its measured place, and every H within 0.28 Å. A measured place of H is often rough, above all where it was found with X-rays, which hardly see H and put it too near the atom that it is bonded to.", "Measured: volume 11.49 Å³/atom (293 K, diffraction)."], "notes_on_the_results": {"notes": ["DFT reaches this structure both by itself and after a learned potential has taken the relaxation's first steps. No distortion of lower symmetry was looked for, except any that an order of spins or orbitals brings, so the crystal may be unstable against one.", "Its volume ends 6% smaller than in the measured structure from which it began. The calculation leaves out thermal and zero-point expansion.", "The strongest bonds, judged by their lengths, form separate NiC₁₂O₄N₁₀H₁₂S₂ groups, and the shortest contact between those is O–H at 1.71 Å. Between atoms other than H it is O–O at 2.68 Å.", "The formation energy is relative to ferromagnetic fcc Ni, graphite, O₂ molecules, N₂ molecules, H₂ molecules and orthorhombic S₈.", "The magnetic order is undecided, since the lowest states are too close to rank with confidence. The spins lie 7.5 Å or more apart and hardly couple, so they would be paramagnetic at all but the lowest temperatures.", "The band gap is indirect, from the zone-boundary point k = (0, 0.5, 0) to the zone-boundary point k = (0, 0.5, −0.5). Both edges of the gap belong to the minority spin. The least direct gap within one spin lies at the zone-boundary point k = (0, 0.5, 0). Here k is in the reciprocal axes of the conventional cell."]}, "run_times": {"relaxation_and_ground_state": ["The learned potential PET-OMat, first guess at the structure, which DFT may not use (41 atoms): 34 s on 4 vCPUs (AMD EPYC).", "r²SCAN+rVV10 single point, 19 runs: from 7 s (41 atoms, 18 k-points, light settings) to 55 s (41 atoms, 96 k-points, spin-polarised) on 16 vCPUs, summing to 4.0 min.", "r²SCAN+rVV10 relaxation, 6 runs (spin-polarised): from 18 s (41 atoms, 3×3×3 k-mesh, 2 steps) to 68 s (82 atoms, 48 k-points, 2 steps) on 16 vCPUs, summing to 3.8 min.", "r²SCAN+rVV10 single point with band energies, 3 runs (41 atoms, 96 k-points, spin-polarised): from 29 s (bands at 15 k-points) to 81 s (bands at 95 k-points) on 16 vCPUs (AMD EPYC), summing to 2.7 min.", "Together these used 2.8 vCPU-hours."]}}